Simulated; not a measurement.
{"formula": "AgSn2Se4", "space_group": "I-4", "property": "optical response and colour of a metal", "method": {"name": "r²SCAN+rVV10", "program": "dft", "known_error": "In our tests on 21 metals, its reflectance near 633 nm missed the measured one by 4 percentage points in the median, but by 19 to 28 in copper, TiN and AuAl₂, and in an earlier test by 38 in VN."}, "notes": ["The spectrum is that of independent particles, without local fields or spin–orbit coupling. The free electrons' damping isn't calculated, but taken as 0.1 eV. The transitions between bands are smeared by 0.1 eV, and their lifetimes, which would smooth peaks and dips, are left out.", "A reflectance is a flat surface's at normal incidence, and the colour is that of its mirror reflection in daylight. They and ε are means over polarisations. The film is free-standing and has that mean ε, and the sunlight is AM1.5G. The sphere is far smaller than the wavelength, and a value for a range is a mean over photon energy. The dip is the lowest clear local minimum from 390 to 750 nm, and its place is only rough.", "The lowest plasmon is taken as the first energy at which ε₁ rises through zero with an ε₂ under 2, or under 5 if that zero is sharp. The strongest peak of energy loss can lie far higher."], "values": {"unscreened_plasma_energy_of_free_electrons_eV": 2.43, "least_unscreened_plasma_energy_over_polarisations_eV": 0.63, "polarisation_of_plasmon_and_onset": "across c", "lowest_plasmon_eV": 0.87, "interband_onset_eV": 1.0, "width_of_clear_window_above_plasmon_eV": 0.14, "reflectance_percent": {"450 nm": 34, "550 nm": 35, "633 nm": 28, "650 nm": 29}, "permittivity_at_633_nm": {"ε1": 9.2, "ε2": 4.0}, "dip_in_reflectance": {"wavelength_nm": 410, "reflectance_percent": 26}, "interband_ε2": {"0.5 eV": 0.0, "0.75 eV": 0.0, "1 eV": 0.88, "1.25 eV": 3.1, "1.5 eV": 2.7, "2 eV": 3.6, "3 eV": 5.3, "5 eV": 9.6}, "colour_CIELAB": {"L*": 65, "a*": -11, "b*": 0, "C*": 11}, "sunlight_absorbed_by_an_opaque_piece_percent": 68, "daylight_through_a_10_nm_film_percent": 49, "width_of_hyperbolic_range_eV": 0.52, "absorption_of_a_small_sphere_in_water_um2_per_um3": {"400 to 700 nm": 10, "700 to 1350 nm": 3.5}, "mean_interband_ε2_from_800_to_2500_nm": 1.5}, "structure": {"cell": {"a": 5.789, "c": 11.69}, "sites": [["Ag", "2a", 0, 0, 0], ["Sn", "2b", 0, 0, 0.5], ["Sn", "2c", 0, 0.5, 0.25], ["Se", "8g", 0.2, 0.2845, 0.6347]], "relaxed_in": "r²SCAN+rVV10", "starting_structure": "a calculated one from the Alexandria database"}, "ground_state": {"method": "r²SCAN+rVV10", "program": "dft", "energy_above_hull_meV_per_atom": 108, "magnetic_order": "none"}, "notes_on_the_results": {"notes": ["The free electrons' plasma energy is 2.43 eV (2.9 across c and 0.6 along c). The plasmon is given for light polarised across c, where the crystal conducts best. With the transitions between bands, the lowest plasmon lies at 0.87 eV, where that polarisation's ε₁ rises through zero and ε₂, with the free electrons' part, is 1.3. By axis, the lowest plasmons are: 0.87 eV across c and none under 8 eV (a zero at 0.17 eV is too damped) along c.", "Up to 8 eV, the mean ε₂ of the transitions between bands has local peaks of 12 at 2.5 eV and 10 at 4.7 eV. For light polarised across c, the ε₂ of the transitions between bands first reaches 1 at 1.00 eV. It stays under 1 from the plasmon up to 1.00 eV, which is a clear window of 0.14 eV.", "At 633 nm, depending on the polarisation, it reflects 27% across c and 31% along c, a contrast of 4 points.", "Between 0.5 and 5 eV, a small sphere of it in water absorbs with its most prominent peak at 0.78 eV, where its cross-section for each volume is 30 μm² per μm³ and ε is −3.2 + 1.8i for the polarisation that absorbs most. By 5 eV that cross-section has risen further, to 40. The sphere's plasmon needs ε₁ near −3.5 and a small ε₂.", "From 0.3 eV, the lowest energy that is looked at, to 0.82 eV the crystal is hyperbolic: ε₁ is negative for one polarisation and positive for another, and in both larger in size than ε₂. The loss matters least at 0.52 eV, where ε is −21 + 5.9i across c and 9.0 + 0.27i along c. Its upper end is set by the negative ε₁, and just beyond it ε is −1.3 + 1.5i across c."]}, "run_times": {"this_property": ["r²SCAN+rVV10 single point with independent-particle optics (7 atoms, 432 k-points, 110 bands, k·p interpolation between the k-points): 1.8 min on 4 vCPUs (Intel Xeon)."]}}